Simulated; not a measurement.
{"formula": "Li2MoO3(TeO3)", "space_group": "P2_1/c", "property": "relaxed structure and ground state", "method": {"name": "B3LYP", "program": "dft", "in_general": "The crystal is relaxed with density functional theory in a plane-wave PAW code, using B3LYP, a hybrid functional that was fitted to molecules, with a fifth of exact exchange, with spin. DFT starts from a learned potential's guess (PET-MAD or PET-OMat) where that lies near the starting structure, and from the starting structure too where the guess goes far. A few collinear magnetic orders are tried wherever a moment survives, and the relaxation keeps the starting symmetry unless such an order lowers it. All this is at 0 K, for perfectly ordered crystals, without zero-point energy, spin–orbit coupling, a Hubbard U or long-range dispersion forces. Here r²SCAN relaxes each crystal first and searches its magnetic orders. B3LYP then relaxes it again on a coarser k-mesh, and its energy is corrected to the usual mesh by the change that r²SCAN shows between the two. In HSE06, where we tested it, that leaves an error of about 2 meV per atom in an insulator, and up to 20 in a metal. Where both functionals give a crystal no moments and a gap of over 0.15 eV, and r²SCAN shows that the coarser mesh displaces its structure, that is corrected in the same way."}, "values": {"volume_Å3_per_atom": 12.77, "density_g_per_cm3": 4.34, "formation_energy_eV_per_atom": -1.924, "band_gap_eV": 4.68, "least_direct_gap_eV": 4.74, "magnetic_order": "none"}, "structure": {"cell": {"a": 5.424, "b": 13.426, "c": 8.494, "beta": 124.36}, "sites": [["Li", "4e", 0.0292, 0.0624, 0.2372], ["Li", "4e", 0.2688, 0.1397, 0.0222], ["Mo", "4e", 0.4756, 0.0893, 0.7528], ["Te", "4e", 0.1815, 0.7133, 0.9332], ["O", "4e", 0.1822, 0.0561, 0.7758], ["O", "4e", 0.1976, 0.6897, 0.713], ["O", "4e", 0.2209, 0.2483, 0.6907], ["O", "4e", 0.3017, 0.0178, 0.1671], ["O", "4e", 0.3043, 0.0886, 0.508], ["O", "4e", 0.3232, 0.6535, 0.4606]], "relaxed_in": "B3LYP", "starting_structure": "a measured one from the Crystallography Open Database", "before_relaxation": {"space_group": "P2_1/c", "cell": {"a": 5.383, "b": 13.003, "c": 8.454, "beta": 124.62}, "sites": [["Li", "4e", 0.0323, 0.07, 0.2329], ["Li", "4e", 0.2581, 0.1476, 0.0164], ["Mo", "4e", 0.4702, 0.0897, 0.7528], ["Te", "4e", 0.1861, 0.7078, 0.9346], ["O", "4e", 0.1642, 0.0534, 0.7641], ["O", "4e", 0.1935, 0.6919, 0.7115], ["O", "4e", 0.2164, 0.2489, 0.6916], ["O", "4e", 0.3038, 0.0197, 0.1633], ["O", "4e", 0.3102, 0.0909, 0.5079], ["O", "4e", 0.3346, 0.6559, 0.4671]]}}, "measured": ["Measured at 293 K: a = 5.383 Å, b = 13.003 Å, c = 8.454 Å and β = 124.62° (Nguyen and Halasyamani, Inorganic Chemistry, 2012; COD 4330275). The relaxed volume is 4.9% larger. In the measured cell, the relaxed fractional coordinates put every atom within 0.12 Å of its measured place."], "notes_on_the_results": {"notes": ["Relaxed Li₂MoO₃(TeO₃): space group P2_1/c, 40 atoms in the primitive cell, 12.77 Å³ per atom, 4.34 g/cm³", "Neighbours: Li1 has 4 O at 1.93 to 2.09 Å [LiO₄, with angles of 101 to 126°]. Li2 has 5 O at 2.00 to 2.27 Å. Mo has 6 O (3 at 1.73 to 1.77 and 3 at 2.11 to 2.43 Å) [MoO₆ octahedron, uneven bonds, angles 75 to 104°]. Te has 3 O (1 at 1.87, 1 at 1.91 and 1 at 1.95 Å) [TeO₃ trigonal pyramid]. O1 has 1 Mo at 1.77 Å and 2 Li at 1.93 and 2.18 Å. O2 has 1 Te at 1.95 Å, 1 Mo at 2.11 Å and 1 Li at 2.27 Å. O3 has 1 Te at 1.87 Å, 1 Li at 2.19 Å and 1 Mo at 2.43 Å. O4 has 1 Mo at 1.75 Å and 2 Li at 1.97 and 2.00 Å. O5 has 1 Mo at 1.73 Å and 1 Li at 1.94 Å. O6 has 1 Te at 1.91 Å, 2 Li at 2.09 and 2.14 Å and 1 Mo at 2.21 Å. The shortest Li–Li distance is 2.96 Å and Li–Mo 3.14 Å.", "Formation energy: −1.924 eV per atom, from bcc Li (space group Im-3m), bcc Mo (space group Im-3m), trigonal Te (space group P3_121) and O₂ molecules.", "Magnetism: no moments.", "r²SCAN had relaxed the crystal to 12.22 Å³ per atom.", "Band gap (B3LYP): 4.68 eV, indirect, from Γ to a point near k = (0.06, 0, −0.52). The least direct gap is 4.74 eV, at Γ. On this structure r²SCAN's gap is 3.41 eV, and its least direct gap is 3.47 eV. Here k is in the reciprocal axes of the conventional cell."]}, "run_times": {"this_calculation": ["The learned potential PET-MAD, first guess at the structure, which DFT may not use (40 atoms): 56 s on 4 vCPUs (AMD EPYC).", "r²SCAN single point, 3 runs (40 atoms): from 29 s (20 k-points, spin-polarised) to 31 s (80 k-points) on 16 vCPUs (Intel Xeon), summing to 90 s.", "r²SCAN single point (40 atoms, 6 k-points): 14 s on 4 vCPUs (Intel Xeon).", "r²SCAN relaxation (40 atoms, 20 k-points, 8 steps): 40 s on 16 vCPUs (Intel Xeon).", "B3LYP relaxation (40 atoms, 6 k-points, 8 steps): 1.8 min on 16 vCPUs (Intel Xeon).", "r²SCAN single point with band energies, 3 runs (40 atoms, 20 k-points): from 14 s (bands at 14 k-points) to 40 s (bands at 90 k-points) on 16 vCPUs (Intel Xeon), summing to 83 s.", "B3LYP single point with band energies (40 atoms, 12 k-points, bands at 2 k-points): 85 s on 16 vCPUs (Intel Xeon).", "Together these used 1.9 vCPU-hours."]}}